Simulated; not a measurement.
{"formula": "RbLiHfSe3", "space_group": "P2_1/m", "property": "effective masses", "method": {"name": "r²SCAN+rVV10 without spin–orbit coupling or phonons, as the bare bands' conductivity masses, averaged over each edge's carriers at 300 K", "program": "The DFT code and BoltzTraP2 26.3.1", "known_error": "In our tests against HSE06 with spin–orbit coupling, r²SCAN's mean masses were 8% off for the electrons of 12 semiconductors and 13% off for the holes of nine, which were mostly too light."}, "notes": ["A carrier's mass is the harmonic mean over directions.", "The distance to the next band is the least at one k-point, among the states within 0.1 eV of the edge.", "The remaining notes are on the crystal's structure and ground state.", "The gap in r²SCAN+rVV10 is typically 20 to 30% too narrow, by our tests.", "With spin–orbit coupling a gap in r²SCAN+rVV10 is usually too narrow, so it needn't be nearer the real one than the gap without."], "structure": {"cell": {"a": 8.928, "b": 3.952, "c": 9.607, "beta": 110.25}, "sites": [["Rb", "2e", 0.2224, 0.25, 0.2624], ["Li", "2e", 0.0755, 0.25, 0.6016], ["Hf", "2e", 0.68, 0.25, 0.1551], ["Se", "2e", 0.1291, 0.25, 0.8735], ["Se", "2e", 0.5323, 0.25, 0.8525], ["Se", "2e", 0.7787, 0.25, 0.4412]], "relaxed_in": "r²SCAN+rVV10", "starting_structure": "a calculated one from the Alexandria database"}, "values": {"electron_mass_mₑ": 0.73, "electron_masses_by_direction_mₑ": {"along b": 0.28, "along a": 2.0, "normal to the ab plane": 46}, "electron_density_of_states_mass_mₑ": 1.7, "effective_density_of_conduction_states_at_300_K_per_cm3": 5.6e+19, "conduction_bottom_at": "Γ", "distance_to_the_next_conduction_band_eV": 0.31, "hole_mass_mₑ": 0.83, "hole_masses_by_direction_mₑ": {"along b": 0.5, "along [101]": 0.65, "at 4° from [10−1]": 14}, "hole_density_of_states_mass_mₑ": 1.9, "effective_density_of_valence_states_at_300_K_per_cm3": 6.5e+19, "valence_top_at": "Γ", "distance_to_the_next_valence_band_eV": 0.0}, "ground_state": {"method": "r²SCAN+rVV10", "program": "dft", "energy_above_hull_meV_per_atom": 0, "magnetic_order": "none"}, "run_times": {"this_property": ["r²SCAN+rVV10 single point with band energies, 6 runs (12 atoms, 36 k-points): from 12 s (bands at 52 k-points) to 30 s (bands at 320 k-points) on 16 vCPUs (Intel Xeon), summing to 1.9 min.", "BoltzTraP2, band interpolation and Boltzmann transport (12 atoms, 5 bands, 732 irreducible k-points): 23 s on 4 vCPUs (AMD EPYC).", "Together these used 32 vCPU-minutes."]}}